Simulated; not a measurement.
{"fragment": "SiH2CH3", "formula": "SiCH5", "covered_by": "Si*, 12 in the cell, or 8.8 a nm²", "face": "C54-TiSi₂(111)", "about": "Part of a network of reactions for the thermal atomic layer deposition of TiSi2 on itself. The slab was cut from the crystal at rev-vdW-DF2's lattice (a = 4.805, b = 8.267, c = 8.541 Å), and is 6.9 Å thick, with its lowest 42% of atoms held and Si outermost. In rev-vdW-DF2 it had the lowest surface energy of 26 endings of 9 low-index faces that aren't polar, each in its smallest cell, at chemical potentials midway between those of the film's equilibria with its two neighbouring solids. In rev-vdW-DF2's tests of this slab with Cl, CO and an adatom, a finer k-mesh than the energies' moved an energy of adsorption by up to 0.01 eV (1.1%), a wider cell (where the site was the same) by 0.006 eV (0.5%), and more held layers by 0.04 eV (3.5%), where the percentages are of those energies' mean size. The film is taken to be this form of the crystal, though it may grow in another, or be amorphous.", "method": "Plane-wave PAW DFT in our DFT code. rev-vdW-DF2 made the structures and vibrations, from starts that learned potentials proposed, and r²SCAN+rVV10, optB88-vdW and RPBE are single points on those structures. optB88-vdW is close kin to rev-vdW-DF2, so their agreement shows little. RPBE has no dispersion, so it binds large fragments too weakly, to the slab and to each other. A star marks what is adsorbed. Energies are electronic, with no zero-point energy unless they say so. PET-MAD ran with D3 dispersion. The slab is Ti24Si48, with its lowest 30 atoms held, in a cell of 1.36 nm² by 25 Å, with a dipole correction. Its k-mesh is 2×2 shifted for structures and 3×3 for energies, which are extrapolated from a Gaussian smearing of 0.2 eV. Each energy had a search for lower electronic states. rev-vdW-DF2's also tested for a magnet, and the other methods have spin only where it found one. In a bond or a structure the slab's atoms are marked (s) and the layer's (l), and z is from the slab's highest atom under the layer alone. Atoms count as bonded within 1.22 times the sum of their covalent radii plus 0.1 Å, and hollows of different stacking aren't told apart. Wavenumbers are with the slab held still, so by the reduced mass the stretch of a bond to one of its atoms is too low, by up to about half where that atom is much the lighter. The layer is held still too, so the stretch of a heavy atom's bond to one of its light atoms can be several times too low. The layer serves as the surface. Its atoms stay near their places in the lowest arrangement found in which all touch the slab, and none of the slab's moves by over about 1.8 Å. Each energy is taken against that layer alone. Whatever the equation names is added to the whole layer. Whether such a layer would form, or last at a process's temperature, isn't tested here.", "the_layer_alone_in_rev-vdW-DF2": {"copies_by_their_bonds": {"Si to 4 Si and 2 Ti": 6, "Si to 2 Si and 1 Ti": 6}, "contacts_of_bonding_length_between_copies": {"Si–Si": 12}, "it_rebuilds_the_face": "It moves atoms of the slab by up to about 1.2 Å."}, "known_errors": ["Against 9 binding energies of H, O and small molecules on Ru, Rh and Ir, derived from measurements, the mean absolute error was 0.33 eV (29% of the mean size) in rev-vdW-DF2, 0.49 (43%) in r²SCAN+rVV10, 0.33 (29%) in optB88-vdW and 0.29 (25%) in RPBE. In rev-vdW-DF2, all of them were too strong. RPBE's error is mostly that of NH₃ and two alkanes, which it binds too weakly or not at all. In rev-vdW-DF2, 7 differences between them of over 0.2 eV (0.61 on average) were 25% off, and 100% had the right sign. So rev-vdW-DF2 missed our pass mark (0.2 eV and 25%, with differences under 50% off and 85% right in sign). Trends between faces are barely tested. No measured case had a halogen, a precursor or a large ligand, or was on Mo or a compound.", "That check is of clean faces. Among spectators only two values were checked, water's binding among O on Ru and CO's barrier to burning among O on Rh (with 0.44 of a layer, against the measured 0.5), and the mean absolute error was 0.18 eV (20% of the mean size) in rev-vdW-DF2, 0.33 (37%) in r²SCAN+rVV10, 0.18 (21%) in optB88-vdW and 0.27 (30%) in RPBE. These are too few for a pass.", "A lower arrangement may exist. A fragment that is no step's reactant has seldom had such a start.", "Of 161 random states and tops on covered faces, a search twice as long from another seed found one lower by over 0.1 eV for 29 (18%), by 1.12 eV at most, and only a higher one for 25. It found one for 1 of the 2 that had none.", "In 14 random cases with no spin in the narrower cells, VASP's r²SCAN+rVV10 gave the saddles' heights over their two ends within 0.008 eV of this program's on average (1.0% of their mean size), and 0.04 eV at worst."], "search": "The learned potential PET-MAD relaxed 40 starts, and then 16 changes to the lowest. Another learned potential relaxed the lowest again, with more starts. DFT relaxed 4 of the proposed structures.", "reaction": "CH4(g) + SiH4(g) → SiH2CH3* + 1.5 H2(g)", "its_energy_eV": {"covered": {"rev-vdW-DF2": -0.45, "r²SCAN+rVV10": -0.5, "optB88-vdW": -0.46, "RPBE": 0.09, "range": "0.59 eV, 157% of their mean size (0.05 eV without RPBE)", "signs": "differ, but only by RPBE's"}, "clean": {"rev-vdW-DF2": -0.29, "r²SCAN+rVV10": -0.3, "optB88-vdW": -0.25, "RPBE": 0.34}}, "rise_from_the_clean_face_eV": {"rev-vdW-DF2": -0.16, "r²SCAN+rVV10": -0.2, "optB88-vdW": -0.21, "RPBE": -0.26, "range": "0.10 eV, 48% of their mean size (0.05 eV without RPBE)", "signs": "agree"}, "in_rev-vdW-DF2": {"bonded": "Si to 1 Si", "bonded_on_the_clean_face": "Si to 1 Si and 1 Ti; H to 1 Ti", "bonds_to_the_slab_Å": {"Si5–Si(l)": [2.35]}, "own_bonds_Å": {"C1–H2": 1.1, "C1–H3": 1.1, "C1–H4": 1.1, "C1–Si5": 1.88, "Si5–H6": 1.5, "Si5–H7": 1.5}, "bader_charge_e": 0.29, "bader_charges_e": {"C1": -0.73, "H2": 0.03, "H3": 0.02, "H4": 0.02, "Si5": 2.23, "H6": -0.65, "H7": -0.65}, "work_function_eV": {"the_layer_alone": 5.03, "with_it": 4.7}, "wavenumbers_cm-1": "38 51 64 147 169 282 434 581 650 689 835 862 907 1237 1401 1404 2133 2144 2937 3015 3021", "structure_Å": "C1 0.00 0.00 3.73; H2 -0.15 0.03 4.82; H3 -0.84 -0.54 3.27; H4 -0.02 1.03 3.35; Si5 1.63 -0.83 3.31; H6 2.79 -0.11 3.92; H7 1.65 -2.26 3.76; Si(l) 1.94 -0.84 0.98"}, "run_times": ["a search for a fragment's layers with the learned potential PET-MAD (102 atoms): 2,171 s on 16 vCPUs (AMD EPYC).", "anneals by molecular dynamics, and relaxations with a learned potential, and not DFT (84 atoms): 143 s on one shared H100.", "relaxations with a learned potential, and not DFT, 2 runs (84 to 91 atoms): 1 to 20 s each on one shared H100.", "rev-vdW-DF2 relaxation of a slab in our DFT code, 6 runs (84 to 91 atoms): 62 to 544 s each on 16 vCPUs (AMD EPYC, Intel Xeon).", "rev-vdW-DF2 single point on a slab in our DFT code, with a search for lower electronic states, 4 runs (84 to 91 atoms): 19 to 446 s each on 16 vCPUs (AMD EPYC, Intel Xeon).", "a search for a fragment's poses with the learned potential PET-MAD (91 atoms): 187 s on 16 vCPUs (AMD EPYC).", "r²SCAN+rVV10 single point on a slab in our DFT code, with a search for lower electronic states, 2 runs (84 to 91 atoms): 125 to 188 s each on 16 vCPUs (AMD EPYC).", "optB88-vdW single point on a slab in our DFT code, with a search for lower electronic states, 2 runs (84 to 91 atoms): 45 to 71 s each on 16 vCPUs (AMD EPYC, Intel Xeon).", "RPBE single point on a slab in our DFT code, with a search for lower electronic states, 2 runs (84 to 91 atoms): 65 to 77 s each on 16 vCPUs (Intel Xeon).", "rev-vdW-DF2 force constants of an adsorbate by finite differences in our DFT code, 2 runs (91 atoms): 307 to 664 s each on 16 vCPUs (Intel Xeon)."]}